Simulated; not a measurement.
{"formula": "Ba3Ga2N4", "space_group": "Pnna", "property": "dielectric response", "method": {"name": "r²SCAN perturbation theory, at 0 K", "program": "dft", "known_error": "In our tests against measurements, in r²SCAN, electronic permittivities of main-group and closed-shell compounds were typically 4% too high (65 crystals), and static ones from 20 to 40 were 16% off (20, mostly measured at room temperature)."}, "notes": ["The indices and the reflectance, at normal incidence, hold well below the gap and above the vibrations, and the polarisability is by Clausius and Mossotti's relation. A single permittivity is a mean over directions, and the single index and the reflectance follow from the mean electronic permittivity. The principal indices are listed lowest first, and the birefringence is their spread.", "Tensors have x along a and y in the plane of a and b, and a Born tensor is that of the atom at its site's listed position, with a row for each direction of the field. An element's sites are numbered in the structure's order.", "The listed frequencies are harmonic, at Γ and transverse, with each degenerate set given once. Stability away from Γ wasn't calculated.", "The remaining notes are on the crystal's structure and ground state.", "The gap in r²SCAN is typically 20 to 30% too narrow, by our tests."], "structure": {"cell": {"a": 6.21, "b": 10.493, "c": 10.064}, "sites": [["Ba", "4c", 0.25, 0, 0.094], ["Ba", "8e", 0.1102, 0.1557, 0.413], ["Ga", "4c", 0.25, 0, 0.7701], ["Ga", "4d", 0.6638, 0.25, 0.25], ["N", "8e", 0.0217, 0.0964, 0.6716], ["N", "8e", 0.1403, 0.647, 0.6283]], "relaxed_in": "r²SCAN", "starting_structure": "a measured one from the Crystallography Open Database"}, "values": {"static_permittivity": 27.9, "electronic_permittivity": 6.36, "ionic_permittivity": 21.6, "refractive_index": 2.52, "principal_refractive_indices": [2.471, 2.51, 2.585], "birefringence": 0.114, "reflectance_below_the_gap": 0.187, "electronic_polarisability_Å3_per_formula_unit": 25.1, "static_permittivity_tensor": [[23.6, 0, 0], [0, 38.0, 0], [0, 0, 22.2]], "electronic_permittivity_tensor": [[6.11, 0, 0], [0, 6.68, 0], [0, 0, 6.3]], "born_charges_e": [{"site": "Ba1", "mean": 2.84, "tensor": [[3.0, -0.09, 0], [-0.12, 2.41, 0], [0, 0, 3.1]]}, {"site": "Ba2", "mean": 2.71, "tensor": [[2.67, -0.4, 0.25], [-0.42, 2.73, 0.08], [0.15, 0.08, 2.72]]}, {"site": "Ga1", "mean": 2.21, "tensor": [[1.86, -0.14, 0], [-0.31, 3.08, 0], [0, 0, 1.69]]}, {"site": "Ga2", "mean": 2.26, "tensor": [[1.76, 0, 0], [0, 3.21, 0.06], [0, 0.01, 1.81]]}, {"site": "N1", "mean": -3.16, "tensor": [[-3.12, -0.22, -0.61], [-0.05, -3.33, 0.08], [-0.42, 0.11, -3.02]]}, {"site": "N2", "mean": -3.2, "tensor": [[-2.86, 0.29, -0.44], [0.17, -3.75, -0.01], [-0.42, -0.01, -3.0]]}], "infrared_active_frequencies_cm-1": [27, 46, 54, 65, 67, 78, 86, 92, 99, 104, 116, 134, 140, 141, 141, 175, 178, 186, 188, 220, 224, 233, 275, 283, 323, 326, 326, 389, 411, 418, 419, 447, 469, 496, 522, 553, 563, 577, 599], "permittivity_that_each_adds": [4.09, 0.56, 0.38, 0.8, 2.76, 0.34, 0.83, 0.52, 0.17, 0.0, 0.04, 1.41, 2.26, 1.84, 0.04, 0.03, 0.09, 0.21, 0.08, 0.04, 0.02, 0.04, 0.0, 0.0, 0.37, 0.01, 0.67, 1.23, 0.59, 0.89, 0.38, 0.2, 0.39, 0.18, 0.03, 0.01, 0.08, 0.0, 0.0], "other_optical_frequencies_cm-1": [33, 47, 56, 57, 66, 69, 72, 74, 75, 85, 87, 91, 95, 103, 105, 111, 115, 119, 120, 124, 127, 128, 129, 145, 147, 148, 150, 153, 175, 181, 182, 183, 187, 200, 226, 227, 232, 257, 279, 279, 289, 296, 311, 318, 325, 347, 387, 417, 423, 429, 435, 447, 457, 458, 458, 481, 510, 522, 523, 535, 562, 564, 564, 605, 608, 611], "highest_polar_longitudinal_frequency_cm-1": 611}, "ground_state": {"method": "r²SCAN", "program": "dft", "energy_above_hull_meV_per_atom": 0, "magnetic_order": "none"}, "notes_on_the_results": {"notes": ["Of the 21.6 that the ions add to the mean permittivity, 4.09 comes from the vibration at 27 cm⁻¹ (kinetic energy 71% Ba, 17% Ga and 12% N), 2.76 from that at 67 cm⁻¹ (65% Ba, 24% Ga and 11% N) and 2.26 from that at 140 cm⁻¹ (44% Ga, 36% Ba and 20% N). The polar vibrations' mean frequency, weighted by what each adds and taken over inverse squares, is 54 cm⁻¹.", "The lowest optical vibration's kinetic energy is 71% Ba, 17% Ga and 12% N, and the highest one's 96% N.", "The structure's symmetry forbids piezoelectricity."]}, "run_times": {"this_property": ["r²SCAN DFPT Γ-point phonons, permittivity and Born charges with their ground state (36 atoms, 24 k-points, 96-point k-mesh for the field's response in a reduced basis): 4.4 min on one H100 GPU."]}}